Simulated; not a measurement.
{"film": "W", "face": "W(110)", "precursor": "WH2Cp2", "co_reactants": ["O2", "H2"], "abbreviations": {"CpH": "cyclopentadiene, C5H6", "Cp": "cyclopentadienyl, C5H5"}, "about": "A calculated cycle of thermal atomic layer deposition (ALD), in growth on one face of the film itself, so it says nothing of nucleation on another material. Its values are calculated, and use a measurement only where they say so. The precursor and the process may never have been tried, and volatility wasn't calculated. * marks an adsorbed species, (g) a gas and (s) a solid. Formulas show which atoms are joined, and no multiple bonds.", "caveat": "In rev-vdW-DF2's tests of this slab with Cl, CO and an adatom, a finer k-mesh than the energies' moved an energy of adsorption by up to 0.04 eV (2.1%), a wider cell (where the site was the same) by 0.010 eV (0.5%), and more held layers by 0.02 eV (0.8%), where the percentages are of those energies' mean size.", "series": ["Thermal ALD on W(110) with O2 and then H2, in which the metal's precursor changes", "Thermal ALD on W(110) from WH2Cp2, in which the co-reactant changes", "Thermal ALD from WH2Cp2 and O2 and then H2, in which the film or its face changes"], "conditions": "WH2Cp2 at 10 Pa for 2 s, then O2 at 100 Pa for 10 s, then H2 at 100 Pa for 10 s, each followed by 5 s in vacuum.", "method": {"slab": "The slab was cut from the crystal at rev-vdW-DF2's lattice (a = 3.172 Å), and is 6.7 Å thick, with its lowest 50% of atoms held.", "dft": "Plane-wave PAW DFT in our DFT code. Each adsorbed fragment and each step was calculated alone on a slab about 11 to 14 Å wide. Learned potentials proposed poses and paths, and rev-vdW-DF2 gave the structures and the adsorbates' harmonic vibrations. r²SCAN+rVV10, optB88-vdW and RPBE are single points on those. optB88-vdW is close kin to rev-vdW-DF2, so their agreement shows little. RPBE has no dispersion, and can leave a molecule unbound on those structures, which acts as a false barrier to its landing, so its kinetics means little for bulky precursors.", "network": "The steps were listed by rule: the loss of each ligand, the scissions of small fragments, chosen transfers of H and of ligands, and the ways to volatile products. A step outside that list may be faster. A metal complex or silane that any of our cycles doses is taken only in the pose in which it lands, even where a step makes it on the face. Some have a form that is lower by 0.2 to about 2 eV, so such a step can be far too slow. A larger ligand breaks down only by the one or two routes that a rough search with the learned potential PET-MAD found easiest, and takes H in one order. That choice matters: for one Ru precursor, adding other cycles' carbon fragments cut the growth 7 to 600 times, and the precursor's own deposition thousands of times.", "rates": "Harmonic transition-state theory, on the adsorbates' own modes less a saddle's lowest, with those under 50 cm⁻¹ raised to that, and ideal gases with their full entropy. There's no tunnelling, and equivalent paths count once. Diffusion and a molecule's landing in its adsorbed state are assumed to have no barrier. An atom joins or leaves a solid, with no barrier, as a bare adatom. On a flat face a lone one usually lies well above the solid, so the last ligand may leave more easily at a real step or island. A metal atom can also do so with one of the face's O, as at a kink, and in a further run with one halogen. Either can give etching, which may or may not be real. Where DFT's layers of a compound film's own elements, or of Al or Zn, gather into islands, atoms also pass straight between those and the solids, which can speed etching as well as growth, though a step's values are a lone adatom's. Other atoms first have to leave theirs.", "simulation": "Our own mean-field rate equations, with 15 sites a nm² and nothing fitted to measurements, ran from the clean face for up to 100 cycles. Residues can go on building up for thousands, so even a growth that isn't marked as still changing may later fall, or stop. By-products never return, one with a metal, Si or B but no C or H leaves no faster than its vapour pressure in that functional allows (where it isn't also a reactant, and the calculated solids and 100 Pa of O2 can make it up; RPBE's is often many powers of ten above the others', and can give false etching), and the face keeps its structure. In a cycle, residues stay on top and block the face, and a solid that their chemical potentials favour is only noted. The precursor was also run by itself, on the steps that all its cycles on this face share, and once more with its metal's carbides, nitrides, oxides and phosphides free to grow and one atomic layer of the film within reach. Any carbon of its own can also become graphite, with no barrier, in a third such run, and in no other. In those three its own O, and its N except on a nitride, are crowded as its other fragments are. No other solid has a surface of its own, so the model can miss the growth of an oxide that ends a real window. The cycles ended sooner only where they repeated exactly, or were very slow to integrate. Any others are marked as still changing if their deposit varied by over 5% plus 0.005 atoms a nm² in the last 30, unless they swing. A swing's mean can depend on the time steps. Bare foreign adatoms that are under 1e-20 a site name no solid, unless the face also holds islands of them, or bare carbon chains.", "crowding": "A fragment's binding weakens as in DFT's layers of it, or of one with the same two or more atoms other than H, and steeply beyond the densest, which a small cell can make too sharp for a large ligand. Any other, and NH3, is raised by the layer's spreading pressure times its van der Waals footprint, and if it's volatile by at most its binding. Any attraction in DFT's layers is left out, unless single atoms gather into islands. A gas with a calculated vapour pressure counts as volatile above 1e-4 Pa, a sharp switch that can itself start or stop the growth. Only this cycle's own layers lend their curves, so another cycle on this face may crowd the same fragment differently. A molecule that may lie on top of the layer takes almost no room, so one that evaporates slowly can pile up past a layer. A metal complex's saddle is raised as its reactants are, and any other by the mean of its two sides. There are no hydrogen bonds between unlike species, so NH3 and H2O are hindered too much. In 5678 of our rev-vdW-DF2 calculations of a fragment or a saddle in a layer of another, made after this rule was chosen, the mean rise was 0.52 eV, and 0.80 eV by this rule, whose mean error was 0.50 eV (77% of the rises' mean size). 40% of those layers were of O, CO, Cl or F, and 75% on pure metals. A full layer can jam, since a step's products need their whole size in it, which can give a false lack of growth. Growth can be very sensitive to those sizes: making one residue 7% smaller cut one cycle's a hundredfold, and giving fragments that differ only in H their own sizes, in place of one, moved some onsets by over 200 K, in several functionals alike. The model also assumes that H crowds only H, that bare metal atoms crowd only each other, that a co-reactant's own O, N, halogen, Si, B, Al or Zn species crowd only each other (but for O beside a halide or oxide precursor), and that all the rest crowd each other. In DFT's layers those groups do crowd each other. The assumption stands in for a real layer's defects and for reactions on top of it, so the groups' amounts can add up to more than a real face holds. One further run has a single group. Where a layer was calculated in two cells, and its lone fragment binds more strongly in the wider one than in the narrower, that gain is left out, as is any smaller repulsion."}, "checks_against_measurements": ["This model missed our pass mark against published processes (70% of each outcome right, and temperatures within 50 K, better than guessing their median and 75% in order). So did an earlier version, whose cases guided its changes. It ran at its own doses, on flat faces, and is fitted to no case, but wasn't built blind to any. Growth counted, self-limited or not, at any temperature that the paper tried, unless one foreign solid stayed favoured. The figures are rev-vdW-DF2's. Its new cases are too few for a pass. Of 6 processes that grew the metal, it grew it in 3, but all of those are just old cases with one more dose. In 6 that grew an oxide or a nitride, it grew no metal, but nothing else either. For 7 precursors, its temperatures of decomposition were a mean 219 K from the published ones (42% of the absolute temperature; +162 K with its sign), or 120 K (23%; +40 K) if their carbon can become graphite, against 85 K for guessing their median. Many of the published ones are only upper bounds, and one is disputed. On the old cases, which are no test of the changes, it grew the metal in 19 of the 24 that did (RPBE in 4, and rev-vdW-DF2 in 2 if every adsorbate crowds every other), and wrongly in 3 of the 11 that didn't. It was off by 78 K (16%; +58 K) in 18 lowest reported temperatures of growth, against 47 K for guessing, and by 267 K (50%; +255 K) in 8 of decomposition, or 126 K (24%; +37 K) with graphite, against 86 K. Temperatures outside 50 to 650 °C count as those ends, and without graphite 9 of the 15 precursors didn't decompose below 650 °C. Most of the processes that grew the metal burn the ligands of Ru, Rh or Ir, and none confirms the model's growth from a chloride, or of a silicide or an aluminide.", "The model also missed our pass mark on published processes for Co, Cu, Ni, Pt, W and four nitrides, with no silicide or aluminide among them. They were listed beforehand, but the model was then changed after runs on closely related cycles, and a few weren't calculated. In rev-vdW-DF2 it grew the metal in 13 of 15 that did (7 if every adsorbate crowds every other, and 4 in RPBE), though two of those were only a Cu precursor's own decomposition. The count stayed at 13 until more of nitrogen's steps were added, which made it 14, but that came after these results had been seen, so the gain is no test. It grew the metal in just 2 of 12 more that had been set aside as poorer tests. It grew a conducting nitride in 2 of 10 that did, and only from 450 °C. Of 28 that gave an oxide, another nitride or nothing, it wrongly grew the conductor in 11 (4 with that crowding), and nothing in 14. With O₂ or O₃ as the only co-reactant, all 12 processes of Co, Cu, Ni and W really gave oxides, but it gave the metal in 7. It was off by a mean 122 K (23% of the absolute temperature; +89 K with its sign) in 11 lowest reported temperatures of growth, most of all on the nitrides, against 79 K for guessing their median. In 11 temperatures of decomposition, many only bounds and none on Cu or Ni, it was off by 264 K (51%; +264 K), or 135 K (26%; +84 K) with graphite, against 66 K. Those figures count as 650 °C the 2 that didn't grow below that, and the 7 that didn't decompose (1 with graphite).", "Against the tabulated enthalpies of 26 whole reactions of 12 precursors (halides, carbonyls and RuO₄), for each molecule of precursor, the mean absolute error was 1.57 eV (47% of the mean size) in rev-vdW-DF2, 1.59 (47%) in r²SCAN+rVV10, 1.94 (57%) in optB88-vdW and 1.76 (52%) in RPBE. Every one was too far uphill in every method, so the methods' spread doesn't show this error. VASP repeated three of them in all but RPBE, and was a further 0.05 to 0.36 eV uphill (2% to 13% of the error). In rev-vdW-DF2, 93 differences between them of over 0.3 eV (5.1 on average) were 15% off, and 95% had the right sign. So rev-vdW-DF2 missed our pass mark (0.5 eV and 15%). For 3 that burn two precursors' ligands, the mean absolute error was 5.53 eV (8.9% of the mean size) in rev-vdW-DF2, 4.46 (7.1%) in r²SCAN+rVV10, 5.67 (9.1%) in optB88-vdW and 4.88 (7.8%) in RPBE. So rev-vdW-DF2 missed our pass mark (the same).", "Against 15 barriers of small molecules on Ru, Rh, Ir and NiAl, derived from measurements (three are those of functionals that match molecular beams, one of them RPBE), the mean absolute error was 0.41 eV (46% of the mean size) in rev-vdW-DF2, 0.50 (55%) in r²SCAN+rVV10, 0.35 (39%) in optB88-vdW and 0.16 (18%) in RPBE. On average rev-vdW-DF2 put the 7 from the gas 0.56 eV (77%) too low, the 5 splittings on the surface 0.29 eV (31%) too low and the 3 recombinations 0.28 eV (22%) too high. In rev-vdW-DF2, 29 differences between them of over 0.2 eV (0.87 on average) were 58% off, and 86% had the right sign. So rev-vdW-DF2 missed our pass mark (0.2 eV and 25%, with differences under 50% off and 85% right in sign). RPBE met it. Trends between faces are barely tested. No measured case had a halogen, a precursor or a large ligand, or was on Mo or a silicide.", "Against 9 binding energies of H, O and small molecules on Ru, Rh and Ir, derived from measurements, the mean absolute error was 0.33 eV (29% of the mean size) in rev-vdW-DF2, 0.49 (43%) in r²SCAN+rVV10, 0.33 (29%) in optB88-vdW and 0.29 (25%) in RPBE. In rev-vdW-DF2, all of them were too strong. RPBE's error is mostly that of NH₃ and two alkanes, which it binds too weakly or not at all. In rev-vdW-DF2, 7 differences between them of over 0.2 eV (0.61 on average) were 25% off, and 100% had the right sign. So rev-vdW-DF2 missed our pass mark (0.2 eV and 25%, with differences under 50% off and 85% right in sign). Trends between faces are barely tested. No measured case had a halogen, a precursor or a large ligand, or was on Mo or a compound."], "this_network": {"fragments": 78, "steps": {"with a saddle": 141, "with no saddle on their lowest proposed path": 2, "with an estimated top": 1, "left out for want of a value": 2}, "layers": 12, "left_out": ["WH* + H* → W* + H2*", "WH2* + H* → WH* + H2*"]}, "how_steps_are_given": "Each functional's list is the reaction energy and the barrier (electronic, in eV), and log10 of the rate constant per second at 200, 300 and 400 °C. All are for the bare face, and count from reactants that lie apart, so crowding changes them. A rate is the constant times each reactant's coverage, and a landing's is for one site at its dose's pressure. The bonds and the prefactor are rev-vdW-DF2's, and the prefactor goes with the electronic barrier at 300 °C. The lists of fastest steps rank only scissions, chosen transfers and desorption, and not additions or most other reverse steps, which may be faster.", "cycle": {"simulation": "rev-vdW-DF2's at 350 °C", "outcome": "self-limited growth", "its last cycle's balance for each W atom, to two figures, without traces but with side reactions, which an endless supply of gas can make huge": "WH2Cp2(g) + 11 O2(g) → W(s) + 9.3 CO2(g) + 0.69 CO(g) + 2.7 H2(g) + 3.3 H2O(g)", "route": "One closed route along that cycle's net flows, for one unit of W. Others run beside it, so its net reaction needn't be the balance. On balance this route takes up no H2.", "net": {"reaction": "WH2Cp2(g) + 13 O2(g) → W(s) + 10 CO2(g) + 6 H2O(g)", "electronic energy, and free energy at 200, 300 and 400 °C with each gas at 1 bar, in eV": {"rev-vdW-DF2": [-55.4, -56.04, -56.28, -56.53], "r²SCAN+rVV10": [-54.95, -55.59, -55.83, -56.08], "optB88-vdW": [-55.44, -56.08, -56.32, -56.57], "RPBE": [-54.7, -55.34, -55.58, -55.83]}, "agreement": "The functionals agree on the sign at 300 °C, where they differ by up to 0.74 eV, or 1% of its mean size.", "by_other_methods": {"about": "Enthalpy at 298 K, partly from measurement. The gases and the solid's free atoms are in each method, in Gaussians, with rev-vdW-DF2's vibrations. The atoms condense by their elements' measured enthalpies of sublimation (CRC Handbook, 2000), and a compound forms from its elements in rev-vdW-DF2. It has no spin–orbit coupling, whose lowering of a heavy atom would put deposition further downhill. No rate or simulation uses it. Against the tabulated enthalpies of 12 reductions of gaseous halides and oxides by H₂, the mean absolute error was 0.46 eV (20% of the mean size) in ωB97M-V, 0.55 (23%) in ωB97M(2) and 0.35 (15%) in CCSD(T). So ωB97M-V missed our pass mark (0.5 eV and 15%). On the 26 reactions by which the slabs' methods were checked, the mean absolute error was 0.72 eV (21% of the mean size) in ωB97M-V, 0.85 (25%) in ωB97M(2) and 0.32 (9.4%) in CCSD(T). On the 3 that burn ligands, the mean absolute error was 1.68 eV (2.7% of the mean size) in ωB97M-V, 1.68 (2.7%) in ωB97M(2) and 0.32 (2.1%) in CCSD(T) (on the 1 that gave a value). No scored case had Rh or Ir.", "enthalpy_at_25_°C_eV": {"CCSD(T)": -58.36, "ωB97M-V": -57.59, "ωB97M(2)": -57.05}}}, "doses": [{"dose": "WH2Cp2", "sum": "WH2Cp2(g) → W(s) + 6 H2(g) + 5 C2*", "steps": [{"step": "WH2Cp2(g) → WH2Cp2*", "rev-vdW-DF2": [-5.02, 0.0, 3.7, 3.6, 3.6], "r²SCAN+rVV10": [-5.53, 0.0, 3.7, 3.6, 3.6], "optB88-vdW": [-4.8, 0.0, 3.7, 3.6, 3.6], "RPBE": [-2.82, 0.0, 3.7, 3.6, 3.6]}, {"step": "WH2Cp2* → WHCp2* + H*", "rev-vdW-DF2": [-0.16, 0.25, 11.5, 11.9, 12.2], "r²SCAN+rVV10": [-0.29, 0.2, 12.0, 12.3, 12.5], "optB88-vdW": [-0.1, 0.3, 11.0, 11.5, 11.8], "RPBE": [-0.23, 0.23, 11.7, 12.1, 12.3], "bonds_at_the_saddle": "W–H 2.35 Å", "log10_prefactor": 14.1}, {"step": "WHCp2* → WCp2* + H*", "rev-vdW-DF2": [-0.19, 0.14, 12.1, 12.2, 12.4], "r²SCAN+rVV10": [-0.31, 0.14, 12.1, 12.3, 12.4], "optB88-vdW": [-0.13, 0.18, 11.6, 11.9, 12.0], "RPBE": [-0.13, 0.25, 11.0, 11.3, 11.6], "bonds_at_the_saddle": "W–H 2.36 Å", "log10_prefactor": 13.5}, {"step": "WCp2* → W(cyclo[CCHCHCHCH])(Cp)* + H*", "rev-vdW-DF2": [-0.73, 0.35, 10.6, 11.0, 11.3], "r²SCAN+rVV10": [-0.8, 0.35, 10.6, 11.0, 11.3], "optB88-vdW": [-0.79, 0.42, 9.8, 10.4, 10.8], "RPBE": [-0.84, 0.43, 9.7, 10.3, 10.7], "bonds_at_the_saddle": "C–H 1.53 Å", "log10_prefactor": 14.1}, {"step": "W(cyclo[CCHCHCHCH])(Cp)* → W(Cp)* + cyclo[CCHCHCHCH]*", "rev-vdW-DF2": [0.56, 0.95, 3.0, 4.7, 6.0], "r²SCAN+rVV10": [0.37, 1.03, 2.1, 4.0, 5.3], "optB88-vdW": [0.55, 0.93, 3.2, 4.9, 6.1], "RPBE": [0.27, 0.86, 3.9, 5.5, 6.6], "bonds_at_the_saddle": "W–C 3.32 Å", "log10_prefactor": 13.1}, {"step": "W(Cp)* → W* + (Cp)*", "note": "Its lowest proposed path only rose, with no saddle, so the barrier is a lower bound for that path.", "rev-vdW-DF2": [-0.06, 0.13, 11.3, 11.3, 11.3], "r²SCAN+rVV10": [-0.09, 0.14, 11.2, 11.2, 11.2], "optB88-vdW": [0.12, 0.33, 9.1, 9.5, 9.8], "RPBE": [0.57, 0.87, 3.4, 4.8, 5.8], "log10_prefactor": 12.4}, {"step": "(Cp)* → CHCHCHCHCH*", "rev-vdW-DF2": [-0.74, 0.48, 8.3, 9.1, 9.6], "r²SCAN+rVV10": [-0.9, 0.47, 8.3, 9.1, 9.6], "optB88-vdW": [-0.66, 0.5, 8.0, 8.9, 9.5], "RPBE": [-0.61, 0.5, 8.0, 8.8, 9.4], "bonds_at_the_saddle": "C–C 1.98 Å", "log10_prefactor": 13.2}, {"step": "cyclo[CCHCHCHCH]* → CHCHCHCHC*", "rev-vdW-DF2": [-1.03, 0.41, 9.3, 10.0, 10.5], "r²SCAN+rVV10": [-1.13, 0.45, 8.9, 9.7, 10.2], "optB88-vdW": [-1.03, 0.42, 9.2, 9.9, 10.4], "RPBE": [-1.02, 0.42, 9.2, 9.9, 10.4], "bonds_at_the_saddle": "C–C 1.94 Å", "log10_prefactor": 13.6}, {"step": "CHCHCHCHCH* → CHCHCHCHC* + H*", "rev-vdW-DF2": [-0.57, 0.38, 9.8, 10.5, 10.9], "r²SCAN+rVV10": [-0.68, 0.43, 9.3, 10.1, 10.6], "optB88-vdW": [-0.63, 0.35, 10.2, 10.8, 11.2], "RPBE": [-0.68, 0.33, 10.4, 10.9, 11.3], "bonds_at_the_saddle": "C–H 1.54 Å", "log10_prefactor": 13.8}, {"step": "CHCHCHCHC* → CHCCHCHC* + H*", "times": "2", "rev-vdW-DF2": [-0.84, 0.3, 10.7, 11.1, 11.3], "r²SCAN+rVV10": [-1.01, 0.26, 11.1, 11.4, 11.6], "optB88-vdW": [-0.77, 0.37, 9.9, 10.4, 10.8], "RPBE": [-0.81, 0.38, 9.8, 10.3, 10.7], "bonds_at_the_saddle": "C–H 1.42 Å", "log10_prefactor": 13.7}, {"step": "CHCCHCHC* → CCHCHC* + CH*", "times": "2", "rev-vdW-DF2": [-0.34, 0.93, 4.2, 5.8, 7.0], "r²SCAN+rVV10": [-0.53, 0.94, 4.1, 5.8, 6.9], "optB88-vdW": [-0.33, 0.95, 4.0, 5.7, 6.9], "RPBE": [-0.42, 0.95, 4.0, 5.7, 6.9], "bonds_at_the_saddle": "C–C 2.03 Å", "log10_prefactor": 14.0}, {"step": "CCHCHC* → CCHCC* + H*", "times": "2", "rev-vdW-DF2": [-0.03, 0.98, 3.6, 5.2, 6.4], "r²SCAN+rVV10": [-0.11, 1.03, 3.1, 4.8, 6.0], "optB88-vdW": [0.05, 1.07, 2.7, 4.5, 5.7], "RPBE": [0.05, 1.08, 2.6, 4.4, 5.6], "bonds_at_the_saddle": "C–H 1.41 Å", "log10_prefactor": 13.9}, {"step": "CCHCC* → CHC* + C2*", "times": "2", "rev-vdW-DF2": [-1.31, 0.26, 10.4, 10.8, 11.1], "r²SCAN+rVV10": [-1.62, 0.16, 11.5, 11.7, 11.9], "optB88-vdW": [-1.29, 0.31, 9.8, 10.4, 10.7], "RPBE": [-1.33, 0.33, 9.7, 10.2, 10.6], "bonds_at_the_saddle": "C–C 1.80 Å", "log10_prefactor": 13.1}, {"step": "CHC* → C2* + H*", "times": "2", "rev-vdW-DF2": [-0.15, 1.0, 3.8, 5.5, 6.7], "r²SCAN+rVV10": [-0.28, 1.04, 3.5, 5.2, 6.4], "optB88-vdW": [-0.13, 1.04, 3.5, 5.2, 6.4], "RPBE": [-0.12, 1.08, 3.0, 4.9, 6.1], "bonds_at_the_saddle": "C–H 1.61 Å", "log10_prefactor": 14.3}, {"step": "CH* → C* + H*", "times": "2", "rev-vdW-DF2": [0.11, 1.28, 0.6, 2.8, 4.4], "r²SCAN+rVV10": [0.01, 1.27, 0.7, 2.9, 4.4], "optB88-vdW": [0.17, 1.33, 0.1, 2.3, 4.0], "RPBE": [0.25, 1.32, 0.2, 2.5, 4.1], "bonds_at_the_saddle": "C–H 1.58 Å", "log10_prefactor": 14.1}, {"step": "2 C* → C2*", "rev-vdW-DF2": [-0.17, 1.71, -4.8, -1.7, 0.5], "r²SCAN+rVV10": [-0.07, 1.87, -6.5, -3.1, -0.7], "optB88-vdW": [-0.24, 1.65, -4.1, -1.1, 1.0], "RPBE": [-0.37, 1.5, -2.5, 0.2, 2.2], "bonds_at_the_saddle": "C–C 2.04 Å", "log10_prefactor": 13.4}, {"step": "2 H* → H2*", "times": "6", "rev-vdW-DF2": [1.03, 1.07, 2.5, 4.6, 6.0], "r²SCAN+rVV10": [1.21, 1.23, 0.6, 3.0, 4.8], "optB88-vdW": [1.0, 1.05, 2.8, 4.7, 6.1], "RPBE": [1.01, 1.06, 2.7, 4.7, 6.1], "bonds_at_the_saddle": "H–H 1.05 Å", "log10_prefactor": 14.0}, {"step": "H2* → H2(g)", "times": "6", "rev-vdW-DF2": [0.43, 0.43, 10.3, 11.0, 11.5], "r²SCAN+rVV10": [0.58, 0.58, 8.8, 9.7, 10.4], "optB88-vdW": [0.37, 0.37, 11.0, 11.5, 11.9], "RPBE": [0.25, 0.25, 12.2, 12.6, 12.8], "log10_prefactor": 14.8}, {"step": "W* → W(s)", "reaction_energy_eV": {"rev-vdW-DF2": -1.3, "r²SCAN+rVV10": -1.36, "optB88-vdW": -1.22, "RPBE": -1.2}}]}, {"dose": "O2", "sum": "13 O2(g) + 5 C2* → 10 CO2(g) + 6 O*", "steps": [{"step": "O2(g) → O2*", "times": "13", "rev-vdW-DF2": [-1.62, 0.0, 5.2, 5.1, 5.1], "r²SCAN+rVV10": [-1.41, 0.0, 5.2, 5.1, 5.1], "optB88-vdW": [-1.65, 0.0, 5.2, 5.1, 5.1], "RPBE": [-1.17, 0.0, 5.2, 5.1, 5.1]}, {"step": "O2* → 2 O*, with no saddle by assumption", "times": "13", "note": "Many starts of O2* fell apart as they relaxed on the learned potential PET-MAD, so the simulation lets it split and rejoin with no saddle, beside any path that has one. DFT didn't test that.", "reaction_energy_eV": {"rev-vdW-DF2": -6.97, "r²SCAN+rVV10": -7.58, "optB88-vdW": -6.98, "RPBE": -6.43}}, {"step": "C2* + O* → CCO*", "times": "5", "rev-vdW-DF2": [2.29, 2.89, -17.4, -12.1, -8.3], "r²SCAN+rVV10": [2.57, 3.2, -20.7, -14.8, -10.6], "optB88-vdW": [2.31, 2.9, -17.4, -12.1, -8.3], "RPBE": [2.12, 2.87, -17.2, -11.9, -8.1], "bonds_at_the_saddle": "C–O 1.58 Å", "log10_prefactor": 13.4}, {"step": "CCO* → CO* + C*", "times": "5", "rev-vdW-DF2": [-0.27, 0.83, 4.9, 6.5, 7.6], "r²SCAN+rVV10": [-0.43, 0.89, 4.3, 6.0, 7.1], "optB88-vdW": [-0.26, 0.77, 5.6, 7.0, 8.0], "RPBE": [-0.22, 0.62, 7.2, 8.3, 9.2], "bonds_at_the_saddle": "C–C 1.76 Å", "log10_prefactor": 13.8}, {"step": "C* + O* → CO*", "times": "5", "rev-vdW-DF2": [1.85, 2.49, -13.0, -8.4, -5.2], "r²SCAN+rVV10": [2.06, 2.76, -15.9, -10.8, -7.2], "optB88-vdW": [1.81, 2.45, -12.6, -8.0, -4.9], "RPBE": [1.53, 2.36, -11.6, -7.2, -4.2], "bonds_at_the_saddle": "C–O 1.88 Å", "log10_prefactor": 13.5}, {"step": "CO* + O* → CO2*", "times": "10", "rev-vdW-DF2": [1.52, 1.69, -5.3, -2.2, 0.0], "r²SCAN+rVV10": [1.7, 1.89, -7.4, -3.9, -1.4], "optB88-vdW": [1.53, 1.68, -5.2, -2.1, 0.1], "RPBE": [1.56, 1.71, -5.5, -2.4, -0.1], "bonds_at_the_saddle": "C–O 1.69 Å", "log10_prefactor": 12.7}, {"step": "CO2* → CO2(g)", "times": "10", "rev-vdW-DF2": [1.63, 1.63, -0.7, 2.3, 4.4], "r²SCAN+rVV10": [1.89, 1.89, -3.5, 0.0, 2.4], "optB88-vdW": [1.58, 1.58, -0.2, 2.7, 4.7], "RPBE": [0.7, 0.7, 9.2, 10.4, 11.3], "log10_prefactor": 16.6}]}, {"dose": "H2", "sum": "6 H2(g) + 6 O* → 6 H2O(g)", "steps": [{"step": "H2(g) → H2*", "times": "6", "rev-vdW-DF2": [-0.43, 0.0, 5.8, 5.7, 5.7], "r²SCAN+rVV10": [-0.58, 0.0, 5.8, 5.7, 5.7], "optB88-vdW": [-0.37, 0.0, 5.8, 5.7, 5.7], "RPBE": [-0.25, 0.0, 5.8, 5.7, 5.7]}, {"step": "H2* → 2 H*", "times": "6", "rev-vdW-DF2": [-1.03, 0.04, 13.0, 13.1, 13.0], "r²SCAN+rVV10": [-1.21, 0.02, 13.0, 13.1, 13.1], "optB88-vdW": [-1.0, 0.06, 12.9, 12.9, 12.9], "RPBE": [-1.01, 0.05, 13.0, 13.0, 13.0], "bonds_at_the_saddle": "H–H 1.05 Å", "log10_prefactor": 13.4}, {"step": "H* + O* → OH*", "times": "6", "rev-vdW-DF2": [1.28, 1.82, -5.5, -2.1, 0.2], "r²SCAN+rVV10": [1.41, 1.96, -6.9, -3.3, -0.8], "optB88-vdW": [1.27, 1.85, -5.8, -2.4, 0.0], "RPBE": [1.29, 1.79, -5.1, -1.8, 0.5], "bonds_at_the_saddle": "O–H 1.16 Å", "log10_prefactor": 13.9}, {"step": "OH* + H* → H2O*", "times": "6", "rev-vdW-DF2": [1.32, 1.77, -4.9, -1.6, 0.7], "r²SCAN+rVV10": [1.53, 1.97, -6.9, -3.3, -0.8], "optB88-vdW": [1.3, 1.81, -5.2, -1.9, 0.4], "RPBE": [1.08, 1.69, -4.0, -0.9, 1.3], "bonds_at_the_saddle": "O–H 1.18 Å", "log10_prefactor": 14.0}, {"step": "H2O* → H2O(g)", "times": "6", "rev-vdW-DF2": [0.72, 0.72, 8.2, 9.3, 10.1], "r²SCAN+rVV10": [0.86, 0.86, 6.7, 8.2, 9.1], "optB88-vdW": [0.72, 0.72, 8.2, 9.4, 10.1], "RPBE": [0.33, 0.33, 12.4, 12.8, 13.1], "log10_prefactor": 15.7}]}]}, "competing_reactions": {"fastest_steps_of_each_reactant_and_ligand": {"WH2Cp2*": [{"step": "WH2Cp2* → WHCp2* + H*", "values": "as above"}, {"step": "WH2Cp2* → WH2(Cp)* + (Cp)*", "rev-vdW-DF2": [-0.29, 0.46, 8.0, 8.8, 9.4], "r²SCAN+rVV10": [-0.49, 0.41, 8.6, 9.4, 9.8], "optB88-vdW": [-0.3, 0.52, 7.5, 8.4, 9.0], "RPBE": [-0.63, 0.4, 8.7, 9.4, 9.9], "bonds_at_the_saddle": "W–C 2.75 Å", "log10_prefactor": 12.9}, {"step": "WH2Cp2* → WH2(cyclo[CCHCHCHCH])(Cp)* + H*", "rev-vdW-DF2": [-0.81, 0.75, 6.8, 8.0, 8.8], "r²SCAN+rVV10": [-0.9, 0.83, 6.0, 7.3, 8.3], "optB88-vdW": [-0.81, 0.79, 6.4, 7.7, 8.6], "RPBE": [-0.84, 0.8, 6.3, 7.6, 8.5], "bonds_at_the_saddle": "C–H 1.69 Å", "log10_prefactor": 14.6}, {"step": "WH2Cp2* → WH2Cp2(g)", "rev-vdW-DF2": [5.02, 5.02, -36.2, -26.7, -20.1], "r²SCAN+rVV10": [5.53, 5.53, -41.6, -31.2, -24.0], "optB88-vdW": [4.8, 4.8, -33.9, -24.9, -18.5], "RPBE": [2.82, 2.82, -12.7, -7.4, -3.7], "log10_prefactor": 17.4}], "O2*": [{"step": "O2* → 2 O*, with no saddle by assumption", "values": "as above"}, {"step": "O2* → 2 O*", "rev-vdW-DF2": [-6.97, 0.11, 11.4, 11.6, 11.7], "r²SCAN+rVV10": [-7.58, 0.09, 11.6, 11.8, 11.9], "optB88-vdW": [-6.98, 0.1, 11.5, 11.6, 11.8], "RPBE": [-6.43, 0.18, 10.6, 10.9, 11.2], "bonds_at_the_saddle": "O–O 1.30 Å", "log10_prefactor": 12.5}, {"step": "O2* → O2(g)", "rev-vdW-DF2": [1.62, 1.62, -0.9, 2.0, 4.0], "r²SCAN+rVV10": [1.41, 1.41, 1.3, 3.8, 5.5], "optB88-vdW": [1.65, 1.65, -1.2, 1.7, 3.7], "RPBE": [1.17, 1.17, 3.9, 5.9, 7.3], "log10_prefactor": 16.2}], "H2*": [{"step": "H2* → 2 H*", "values": "as above"}, {"step": "H2* → H2(g)", "values": "as above"}], "(Cp)*": [{"step": "(Cp)* → CHCHCHCHCH*", "values": "as above"}, {"step": "(Cp)* → cyclo[CCHCHCHCH]* + H*", "rev-vdW-DF2": [-0.29, 0.91, 5.3, 6.8, 7.8], "r²SCAN+rVV10": [-0.45, 0.95, 4.9, 6.5, 7.5], "optB88-vdW": [-0.25, 0.95, 4.9, 6.5, 7.5], "RPBE": [-0.27, 0.94, 5.1, 6.6, 7.6], "bonds_at_the_saddle": "C–H 1.63 Å", "log10_prefactor": 14.8}, {"step": "(Cp)* + O* → cyclo[CCHCHCHCH]* + OH*", "rev-vdW-DF2": [1.0, 1.45, -1.2, 1.3, 3.1], "r²SCAN+rVV10": [0.96, 1.54, -2.0, 0.6, 2.5], "optB88-vdW": [1.02, 1.49, -1.6, 1.0, 2.8], "RPBE": [1.02, 1.51, -1.8, 0.8, 2.7], "bonds_at_the_saddle": "C–H 1.56 Å, H–O 1.15 Å", "log10_prefactor": 14.1}]}, "the_precursor_alone": {"about": "One dose and purge of the precursor on the clean face at 400 °C, in rev-vdW-DF2's simulation.", "gases_given_off_less_taken_up_per_nm2": {"H2(g)": 8.4, "WH2Cp2(g)": -1.6, "C2H2(g)": 0.051}, "left_on_each_nm2": {"C2*": 4.7, "CCHCC*": 1.3, "CHCCHCHC*": 0.13}, "one_of_its_routes": "WH2Cp2(g) → W(s) + 2 CCHCC* + 5 H2(g) + C2*", "steps": [{"step": "WH2Cp2(g) → WH2Cp2*", "values": "as above"}, {"step": "WH2Cp2* → WHCp2* + H*", "values": "as above"}, {"step": "WHCp2* → WCp2* + H*", "values": "as above"}, {"step": "WCp2* → W(cyclo[CCHCHCHCH])(Cp)* + H*", "values": "as above"}, {"step": "W(cyclo[CCHCHCHCH])(Cp)* → W(Cp)* + cyclo[CCHCHCHCH]*", "values": "as above"}, {"step": "W(Cp)* → W* + (Cp)*", "values": "as above"}, {"step": "(Cp)* → CHCHCHCHCH*", "values": "as above"}, {"step": "cyclo[CCHCHCHCH]* → CHCHCHCHC*", "values": "as above"}, {"step": "CHCHCHCHCH* → CHCHCHCHC* + H*", "values": "as above"}, {"step": "CHCHCHCHC* → CHCCHCHC* + H*", "times": "2", "values": "as above"}, {"step": "CHCCHCHC* → CCHCHC* + CH*", "times": "2", "values": "as above"}, {"step": "CCHCHC* → CCHCC* + H*", "times": "2", "values": "as above"}, {"step": "CH* → C* + H*", "times": "2", "values": "as above"}, {"step": "2 C* → C2*", "values": "as above"}, {"step": "2 H* → H2*", "times": "5", "values": "as above"}, {"step": "H2* → H2(g)", "times": "5", "values": "as above"}, {"step": "W* → W(s)", "values": "as above"}]}, "by_thermodynamics": {"about": "Each reactant's most favourable overall reaction by itself or with the film, whatever its rate, among the calculated solids and this network's gases, by rev-vdW-DF2's free energy at 300 °C.", "WH2Cp2": {"reaction": "9 W(s) + WH2Cp2(g) → 10 WC(s) + 6 H2(g)", "electronic energy, and free energy at 200, 300 and 400 °C with each gas at 1 bar, in eV": {"rev-vdW-DF2": [-6.65, -10.3, -10.79, -11.28], "r²SCAN+rVV10": [-6.09, -9.73, -10.22, -10.72], "optB88-vdW": [-6.27, -9.92, -10.41, -10.9], "RPBE": [-3.11, -6.76, -7.25, -7.74]}, "agreement": "The functionals agree on the sign at 300 °C, where they differ by up to 3.54 eV, or 37% of its mean size."}, "O2": {"reaction": "0.7234 W(s) + O2(g) → 0.04255 W17O47(s)", "electronic energy, and free energy at 200, 300 and 400 °C with each gas at 1 bar, in eV": {"rev-vdW-DF2": [-6.19, -5.28, -5.1, -4.92], "r²SCAN+rVV10": [-6.32, -5.42, -5.24, -5.06], "optB88-vdW": [-6.47, -5.56, -5.38, -5.2], "RPBE": [-5.42, -4.51, -4.33, -4.15]}, "agreement": "The functionals agree on the sign at 300 °C, where they differ by up to 1.05 eV, or 21% of its mean size."}, "H2": "none"}, "decomposition_in_the_gas": {"method": "Single points in Gaussian bases in our DFT code, on PBE0-D3(BJ) structures, for the single steps that a search with the learned potential OrbMol-v2 found likeliest. Saddles have transition-state theory's rates, and bonds that break without one a ceiling, from rejoining at every collision. The rates are for 10 Pa of the vapour in 100 Pa of N2, and are forward ones alone, so less is lost where the products rejoin. Surfaces, chains and routes of several steps aren't counted, and can be far faster. Against 5 measured rates of silanes' and aluminium alkyls' eliminations at high pressure, the rates were off by a mean factor of 18.1 in ωB97M-V, 19.8 in PBE0-D3(BJ) and 86.0 in r²SCAN-D4. As free-energy barriers, in ωB97M-V, 8 differences between them of over 0.2 eV (0.68 on average) were 29% off, and 100% had the right sign. So ωB97M-V missed our pass mark (tenfold, with differences under 50% off and 85% right in sign). No transition metal's rate was checked, nor the slowing at low pressure. These rates aren't in the simulation.", "WH2Cp2": {"fastest_at_400_°C": "WH2Cp2 → WCp2 + H2", "doubts": ["Some of these results are doubtful; see the notes after them."], "log10 of a ceiling on the calculated channels' forward rate per second at 200, 300 and 400 °C": {"ωB97M-V": [0.0, 3.2, 5.3], "PBE0-D3(BJ)": [-0.8, 2.5, 4.8], "r²SCAN-D4": [-0.6, 2.7, 5.0], "ωB97M(2)": [-3.0, 0.8, 3.4], "CCSD(T)": [-1.4, 2.0, 4.4]}, "notes_on_the_results": {"doubts": ["The fastest channel, WH2Cp2 → WCp2 + H2, needs a change of spin, so its real rate may be lower by many powers of ten."]}}, "O2": {"fastest_at_400_°C": "O2 → 2 O", "log10 of a ceiling on the calculated channels' forward rate per second at 200, 300 and 400 °C": {"ωB97M-V": [-48.3, -38.7, -32.0], "PBE0-D3(BJ)": [-49.1, -39.4, -32.5], "r²SCAN-D4": [-51.4, -41.2, -34.1], "ωB97M(2)": [-47.9, -38.4, -31.7], "CCSD(T)": [-45.8, -36.6, -30.2]}}, "H2": {"fastest_at_400_°C": "H2 → 2 H", "log10 of a ceiling on the calculated channels' forward rate per second at 200, 300 and 400 °C": {"ωB97M-V": [-39.8, -31.6, -25.8], "PBE0-D3(BJ)": [-38.0, -30.1, -24.5], "r²SCAN-D4": [-39.4, -31.3, -25.6], "ωB97M(2)": [-39.8, -31.6, -25.8], "CCSD(T)": [-40.2, -31.9, -26.1]}}}}, "simulated_growth": {"about": "Simulated every 25 °C. Growth is the metal's atoms a nm² in the last cycle, and counts from 0.15. It's unlimited, as in chemical vapour deposition, if it's over 30 or if a dose of the precursor by itself still deposits over a quarter as much after 200 to 1,900 s of it, on the shared steps, which lack any traps or routes that this cycle's add. That deposit may then still be changing, by tenfold or more. What one reactant deposits otherwise is named at about that share, and etching is a net loss of the metal. Such rates assume an endless supply of gas. Self-limited growth needn't be saturated, since the cycle may clear the residues that stop a reactant by itself. A window is where growth is self-limited, the metal's share of the deposit is within 9 at.% of the film's, the precursor doesn't go on depositing with its residues, and no foreign solid is named. One is named only if it's favoured at the end of every dose (in unlimited growth, of the precursor's), among the elements and the incomplete set of compounds, nearly all binary, that were calculated. The face also has to hold over one atom a nm² of each of its foreign elements, even if only in whole ligands, so a solid may be favoured within a window too. Of several, the one that gains most for each of its atoms is named, though another may be more stable. All four functionals put every checked deposition from a halide, a carbonyl or RuO4 too far uphill, by about half of its enthalpy's mean size, so a lack of growth, or etching, may be false even where they agree.", "doubt": "As the precursor lands, a ligand already lets go of much of its hold on the metal, so its binding includes that, and its first barriers aren't those of the whole molecule. Whether a search finds such a form is partly chance, and can make similar precursors' binding differ by over 2 eV. The precursor's carbon has no sink in the model's main runs, so any that stays shuts the face, and limits the growth by assumption. A lack of deposition by the precursor alone, or a window's upper end, is therefore no sign that it's stable. In the other limit, if its carbon can also become graphite with no barrier, which may be too easy, the precursor alone first goes on depositing at 150 °C in rev-vdW-DF2. Only bare C atoms and chains become graphite, so any other fragments can jam the face, and delay that by over 100 K. Near or below the simulated amounts of O*, DFT's layers rebuild the face or react, so their saturation is unsure, and a real face may go on reacting. Whether rev-vdW-DF2 has a window rests on which adsorbates are assumed to crowd each other.", "rev-vdW-DF2": {"outcomes": {"50 to 225 °C": "no growth of W, with solid W17O47 favoured", "250 to 275 °C": "self-limited growth, with solid W17O47 favoured", "300 to 650 °C": "self-limited growth"}, "°C": [100, 150, 200, 250, 300, 350, 400], "W in a cycle": [0, 0, 0, 1.8, 1.7, 1.6, 1.6], "W from the precursor alone, with no sink for its carbon": [0, 0, 0, 0, 0, 0, 0], "W from the precursor alone, if its residues can form solids, and its carbon graphite, with no barrier": [0, 0.72, 2.1, 7.6, 89, 930, 7000], "C left in broken ligands by its first dose": [18, 18, 18, 17, 17, 16, 15], "at_225_°C_where_the_cycles_give_no_growth": {"left_on_each_nm2": {"O*": 19, "WO(Cp)*": 3.0, "H*": 0.35}, "most_limiting_step": "The face is still slowly filling with C, of which the doses remove less than they bring."}}, "r²SCAN+rVV10": {"outcomes": {"50 °C": "no growth of W, with solid W17O47 favoured", "75 °C": "no growth of W, with solid WO3 favoured", "100 to 275 °C": "no growth of W, with solid W17O47 favoured", "300 °C": "self-limited growth, with solid W17O47 favoured", "325 to 350 °C": "self-limited growth, with solid WO2 favoured", "375 to 650 °C": "self-limited growth"}, "°C": [100, 150, 200, 250, 300, 350, 400], "W in a cycle": [0, 0, 0, 0, 1.8, 1.7, 1.6], "W from the precursor alone, with no sink for its carbon": [0, 0, 0, 0, 0, 0, 0], "W from the precursor alone, if its residues can form solids, and its carbon graphite, with no barrier": [0, 0.017, 1.6, 3.0, 22, 220, 1900], "C left in broken ligands by its first dose": [15, 18, 18, 18, 17, 16, 16], "at_275_°C_where_the_cycles_give_no_growth": {"left_on_each_nm2": {"O*": 16, "H*": 3.2, "WO(Cp)*": 3.0}, "most_limiting_step": "H* + O* → OH*, in the dose and purge of H2. Its barrier on the bare face is 1.96 eV. Made ten times faster both ways, it raises the growth a few cycles later from 1.2e-05 to 1.8, the most of 37 tried that pile up no residue. Over the last 20 of 200 more cycles the mean growth is 1.8 with that haste, and 1.2e-05 without."}}, "optB88-vdW": {"outcomes": {"50 to 250 °C": "no growth of W, with solid W17O47 favoured", "275 °C": "self-limited growth, with solid W17O47 favoured", "300 to 650 °C": "self-limited growth"}, "°C": [100, 150, 200, 250, 300, 350, 400], "W in a cycle": [0, 0, 0, 0, 1.7, 1.6, 1.6], "W from the precursor alone, with no sink for its carbon": [0, 0, 0, 0, 0, 0, 0], "W from the precursor alone, if its residues can form solids, and its carbon graphite, with no barrier": [0, 0.89, 2.0, 6.6, 82, 880, 6200], "C left in broken ligands by its first dose": [18, 18, 18, 17, 17, 16, 16], "at_250_°C_where_the_cycles_give_no_growth": {"left_on_each_nm2": {"O*": 19, "WO(Cp)*": 3.0}}}, "RPBE": {"outcomes": {"50 to 125 °C": "no growth of W, with solid WO3 favoured", "150 to 300 °C": "self-limited growth, with solid W17O47 favoured", "325 to 650 °C": "self-limited growth"}, "°C": [100, 150, 200, 250, 300, 350, 400], "W in a cycle": [0, 0.89, 1.6, 1.6, 1.5, 1.4, 1.4], "W from the precursor alone, with no sink for its carbon": [0, 0, 0, 0, 0, 0, 0], "W from the precursor alone, if its residues can form solids, and its carbon graphite, with no barrier": [0.15, 2.3, 26, 450, 5000, 37000, 100000], "still_changing_in_the_last_cycle": "125 to 150 °C", "earlier_cycles_that_did_grow_where_the_last_doesn't,_if_ten_or_more": {"125 °C": 79}, "C left in broken ligands by its first dose": [18, 18, 17, 16, 15, 14, 14], "at_125_°C_where_the_cycles_give_no_growth": {"left_on_each_nm2": {"O*": 15, "WO(Cp)*": 3.0, "H*": 2.7}}}, "rev-vdW-DF2, if every adsorbate crowds every other": {"50 to 125 °C": "no growth of W, with solid W17O47 favoured", "150 to 375 °C": "no growth of W, with solid C favoured", "400 to 650 °C": "no growth of W, with solid W17O47 favoured"}}, "one_simulated_cycle": {"about": "Cycle 3 of rev-vdW-DF2's simulation at 350 °C, on each nm². Only the largest amounts are given.", "doses": [{"dose": "WH2Cp2", "gases_given_off_less_taken_up": {"H2(g)": 8.3, "WH2Cp2(g)": -1.6, "CO(g)": 0.051, "C2H2(g)": 0.03}, "left_after_its_purge": {"O*": 14, "C2*": 4.3, "CCHCC*": 1.2, "CHCCHCHC*": 0.55}}, {"dose": "O2", "gases_given_off_less_taken_up": {"O2(g)": -18, "CO2(g)": 15, "H2(g)": 1.4, "CO(g)": 1.1}, "left_after_its_purge": {"O*": 19}}, {"dose": "H2", "gases_given_off_less_taken_up": {"H2(g)": -5.3, "H2O(g)": 5.3}, "left_after_its_purge": {"O*": 14}}]}, "simulated_window_up_to_400_°C": {"rev-vdW-DF2": "300 to 400 °C", "r²SCAN+rVV10": "375 to 400 °C", "optB88-vdW": "300 to 400 °C", "RPBE": "325 to 400 °C", "agreement": "All have one, and share 375 to 400 °C.", "rev-vdW-DF2, if every adsorbate crowds every other": "none", "rev-vdW-DF2, if the steps whose tops weren't found have no barrier": "300 to 400 °C", "what the precursor's own deposition leaves of each window if its carbon can also become graphite with no barrier": {"rev-vdW-DF2": "none", "r²SCAN+rVV10": "none", "optB88-vdW": "none", "RPBE": "none"}, "caveat": "Within rev-vdW-DF2's window, a long dose of the precursor by itself favours solid C. It might go on decomposing on that solid, which the model can't show, so a real window may end far lower.", "solids_within_a_cycle": "At 350 °C rev-vdW-DF2 favours solid C after WH2Cp2, by 1.41 eV an atom; and W17O47 after O2, by 1.70 eV an atom; and W17O47 after H2, by 0.49 eV an atom. The model keeps such atoms on top, for another dose to remove, so a real film may be less pure, or that solid.", "self-limited growth, without the window's other conditions": {"rev-vdW-DF2": "250 to 400 °C", "r²SCAN+rVV10": "300 to 400 °C", "optB88-vdW": "275 to 400 °C", "RPBE": "150 to 400 °C"}}}